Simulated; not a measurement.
{"formula": "LiBaGaAs2", "space_group": "C2/m", "property": "Bader charges", "method": {"name": "r²SCAN, with Bader's analysis of the density", "program": "our DFT code", "known_error": "In our tests on over 100 crystals, our DFT code's and VASP's mean charges of an element differed by 0.01 e in the median, and by about 0.3 e at most, in perchlorates, where our DFT code's match a calculation with all the electrons."}, "notes": ["Sites are numbered by element in the order of the structure's list, and are given only where an element's atoms differ by 0.05 e or more.", "A Bader charge is not an oxidation state: in a salt it's usually smaller, and in an alloy it also counts how the atoms share the space.", "Our own script averages the atoms' charges, and gives any maximum of the density on a bond between two like atoms of a non-metal or metalloid to those atoms."], "values": {"mean_charges_e": {"Li": 0.86, "Ba": 1.36, "Ga": 0.6, "As": -1.41}, "charges_of_unlike_sites_e": {"As1": -1.37, "As2": -1.44}, "mean_basin_volumes_Å3": {"Li": 3.5, "Ba": 28.5, "Ga": 17.8, "As": 35.6}}, "structure": {"cell": {"a": 13.263, "b": 4.212, "c": 10.232, "beta": 122.23}, "sites": [["Li", "4i", 0.1437, 0, 0.4295], ["Ba", "4i", 0.3175, 0, 0.8499], ["Ga", "4i", 0.4663, 0, 0.3188], ["As", "4i", 0.0541, 0, 0.8406], ["As", "4i", 0.3378, 0, 0.4258]], "relaxed_in": "r²SCAN", "starting_structure": "a calculated one from the Alexandria database"}, "ground_state": {"method": "r²SCAN", "program": "our DFT code", "energy_above_hull_meV_per_atom": 0, "magnetic_order": "none"}, "notes_on_the_results": {"notes": ["The remaining notes are on the crystal's structure and ground state.", "At its size, the gap in r²SCAN is typically 20 to 40% too narrow, by our tests, and can be under half the real one."]}, "run_times": {"this_property": ["Our DFT code, r²SCAN single point with Bader charges (10 atoms, 180 k-points): 28 s on 4 vCPUs (Intel Xeon)."]}}